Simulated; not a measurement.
{"formula": "Ti4Pd3Au2", "space_group": "C2/m", "property": "magnetic ground state among collinear orders", "method": {"name": "r²SCAN", "program": "our DFT code", "known_error": "On metals with no moment on V to Ni or in an f shell in our tests, it told rightly whether a magnet has a net moment or is an antiferromagnet in 4 of 7, gave moments to 7 of 18 that have no magnetic order, and made weak magnets' moments several times too large. Its competing phases and elements may have used any of our builds. Put on one zero, their energies agreed within 0.13 meV per atom in nine of ten, but about one magnetic run in fifty ended in another state."}, "notes": ["The moments are spins alone, and a site's is that within a sphere whose radius is about 0.4 of its atom's shortest bond.", "A label such as Ti1 counts that element's sites, in the structure's order.", "The values with spin–orbit coupling rest on a further run, with no atom moved and the spins started along c. All the others leave it out.", "r²SCAN can give a metal moments that are too large, or that the real one lacks, and can choose the wrong order."], "caution": "Some of these results are doubtful; see the notes after them.", "values": {"magnetic_order": "antiferromagnetic", "kind_of_order_is_decided_in_this_method": true, "net_moment_μB_per_formula_unit": 0.0, "site_moments_μB": {"Ti1": [0.67, -0.67], "Ti2": [0.75, -0.75]}, "with_spin_orbit": {"sizes_of_spin_moments_μB": {"Ti": 0.7}}, "without_it_on_the_same_k_points": {"sizes_of_spin_moments_μB": {"Ti": 0.71}}, "list_of_orders": [{"order": "the ground state's order (spins opposed in none of the Ti1–Ti1 pairs at 2.77 Å, none of the Ti1–Ti2 pairs at 2.90 Å, none of the Ti2–Ti2 pairs at 2.91 Å and all of the Ti1–Ti2 pairs at 3.84 Å)", "energy_meV_per_magnetic_atom": -9.9}, {"order": "spins opposed in none of the Ti1–Ti1 pairs at 2.77 Å, none of the Ti1–Ti2 pairs at 2.90 Å, all of the Ti2–Ti2 pairs at 2.91 Å and all of the Ti1–Ti2 pairs at 3.84 Å", "energy_meV_per_magnetic_atom": -0.3}, {"order": "parallel spins", "energy_meV_per_magnetic_atom": 0}, {"order": "spins opposed in all of the Ti1–Ti1 pairs at 2.77 Å, none of the Ti1–Ti2 pairs at 2.90 Å, none of the Ti2–Ti2 pairs at 2.91 Å and all of the Ti1–Ti2 pairs at 3.84 Å (0.4 to 0.8 μB on Ti)", "energy_meV_per_magnetic_atom": 11.1}]}, "structure": {"cell": {"a": 8.882, "b": 4.034, "c": 8.394, "beta": 107.64}, "sites": [["Ti", "4i", 0.0186, 0, 0.3426], ["Ti", "4i", 0.3382, 0, 0.118], ["Pd", "2a", 0, 0, 0], ["Pd", "4i", 0.3379, 0, 0.4423], ["Au", "4i", 0.3265, 0, 0.7852]], "relaxed_in": "r²SCAN", "starting_structure": "a calculated one from the Alexandria database"}, "ground_state": {"method": "r²SCAN", "program": "our DFT code", "energy_above_hull_meV_per_atom": 49}, "repeats": [{"of": "relaxation and ground state", "report": ["VASP relaxed Ti₄Pd₃Au₂ again in r²SCAN, from our DFT code's structure but with its own starting spins, with VASP's own PAW files and energies of the elements. Our DFT code's values are in brackets.", "It has space group C2/m, with a = 8.875 Å (8.882 Å), b = 4.044 Å (4.034 Å), c = 8.384 Å (8.394 Å), β = 107.56° (107.64°), and no atom shifted by more than 0.003 Å within the cell.", "Formation energy: −0.526 eV per atom (−0.525).", "Volume: 15.94 Å³ per atom (15.92).", "Gap: 0.00 eV (0.00).", "Net moment: 0.00 μB per formula unit (0.00).", "Largest site moment: 0.75 μB (0.75).", "Magnetism: antiferromagnetic, with no net moment. Spins are parallel out to 2.93 Å, and opposed in all of the Ti1–Ti2 pairs at 3.85 Å and in all of the Ti2–Ti2 pairs at 3.95 Å. The moments within atomic spheres, whose radii are about 0.4 of each atom's shortest bond and so grow with it, are Ti1 ±0.67, Ti2 ±0.75 μB.", "This is the lowest state found from 26 collinear starts. On the structure relaxed from parallel spins, rougher runs with fewer k-points give the states these energies in meV per Ti, by the share of pairs that are opposed: this order (none of Ti1–Ti1 at 2.77 Å, none of Ti1–Ti2 at 2.90 Å, none of Ti2–Ti2 at 2.91 Å and all of Ti1–Ti2 at 3.84 Å), −10.0; parallel, 0; none of Ti1–Ti1 at 2.77 Å, none of Ti1–Ti2 at 2.90 Å, all of Ti2–Ti2 at 2.91 Å and all of Ti1–Ti2 at 3.84 Å, +1.2; all of Ti1–Ti1 at 2.77 Å, none of Ti1–Ti2 at 2.90 Å, none of Ti2–Ti2 at 2.91 Å and all of Ti1–Ti2 at 3.84 Å (0.4 to 0.8 μB on Ti), +11.2. With each relaxed and with the full k-points, this state lies 9.9 meV per Ti below parallel spins. The list leaves out further states, from +10.4 up."], "run_times": {"this_calculation": ["VASP, r²SCAN single point, 2 runs (9 atoms, light settings): 5.8 min (48 k-points, spin-polarised) and 10 min (240 k-points) on 4 vCPUs (AMD EPYC).", "VASP, r²SCAN single point, 32 runs (spin-polarised): from 6.6 min (9 atoms, 240 k-points, light settings) to 2.1 h (18 atoms, 120 k-points, light settings) on 16 vCPUs, summing to 19 h.", "VASP, r²SCAN single point (18 atoms, 192 k-points, spin-polarised): 50 min on 32 vCPUs (Intel Xeon).", "The learned potential PET-OMat, finite-difference Hessian to precondition DFT's relaxation, 4 runs: from 7 s to 12 s (both of those: 18 atoms) on 4 vCPUs, summing to 34 s.", "VASP, r²SCAN relaxation (9 atoms, 144 k-points, spin-polarised, 2 steps): 11 min on 16 vCPUs (AMD EPYC).", "VASP, r²SCAN relaxation, 3 runs (18 atoms, spin-polarised): from 39 min (160 k-points, 2 steps) to 82 min (80 k-points, 4 steps) on 32 vCPUs, summing to 3.0 h.", "VASP, r²SCAN single point with band energies (18 atoms, 160 k-points, bands at 156 k-points, spin-polarised): 61 min on 32 vCPUs (Intel Xeon).", "Together these used 465 vCPU-hours."]}}], "notes_on_the_results": {"notes": ["By their coarse meshes of k-points, the list's energies can be several meV off.", "Spins are parallel out to 2.93 Å, and opposed in all of the Ti1–Ti2 pairs at 3.85 Å and in all of the Ti2–Ti2 pairs at 3.95 Å.", "This is the lowest state found from 26 collinear starts. The list's distances and energies, per Ti, are from rougher runs with fewer k-points, on the structure relaxed from parallel spins. With the two compared states relaxed and with the full k-points, this state lies 10.6 meV per Ti below parallel spins. The list leaves out further states, from +8.7 up."]}}